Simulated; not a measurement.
{"formula": "Ba3ThSe7", "space_group": "Imm2", "property": "the band gap in the modified Becke–Johnson potential, a semilocal stand-in for a hybrid", "method": {"name": "the mBJ potential, starting from the crystal as relaxed in r²SCAN+rVV10", "program": "VASP 6.6.1", "run_in": "mBJ", "in_general": "Tran and Blaha's potential (2009) is made for gaps. It is self-consistent on the ground state's structure and magnetic order, without spin–orbit coupling. In our tests against measured gaps, it erred by 0.2 eV without bias for 29 common s–p semiconductors, where r²SCAN was 0.55 too low. mBJ averaged 0.7 too low for wide-gap insulators, 0.4 for empty d shells and 1.3 for copper(I). Open d shells can be far off. VASP gives the potential and its levels, and our own scripts find the band edges.", "caveats": ["The authors of mBJ fitted its two parameters to the measured band gaps of 23 solids, and this crystal may have been among them."]}, "structure": {"cell": {"a": 5.825, "b": 12.484, "c": 9.534}, "sites": [["Ba", "2a", 0, 0, 0], ["Ba", "4d", 0, 0.2605, 0.2917], ["Th", "2b", 0, 0.5, 0.9072], ["Se", "2a", 0, 0, 0.3493], ["Se", "4c", 0.2955, 0, 0.699], ["Se", "4d", 0, 0.2664, 0.9479], ["Se", "4d", 0, 0.4046, 0.6113]], "relaxed_in": "r²SCAN+rVV10", "starting_structure": "a calculated one from the Materials Project"}, "values": {"band_gap_in_mBJ_in_eV": 1.46, "excess_of_the_least_direct_gap_over_the_band_gap_in_mBJ_in_eV": 0}, "notes_on_the_results": {"notes": ["Band gap in mBJ, by VASP, on the structure that r²SCAN+rVV10 gave: 1.46 eV, direct, at a point near k = (0.5, 0, 0). Here k is in the reciprocal axes of the conventional cell.", "The potential's strength c, which follows from the cell's mean of |∇ρ|/ρ, is 1.25. Becke and Johnson's own potential has c = 1.", "Band gap in r²SCAN+rVV10 itself, by our DFT code in the ground state: 1.18 eV, indirect, from a point near k = (0.51, 0, 0) to the zone-boundary point k = (0.5, 0.5, 0)."]}, "run_times": {"this_calculation": ["VASP, mBJ ground state and band-edge search (11 atoms, 32 k-points): 3.3 min on 16 vCPUs (Intel Xeon)."]}}